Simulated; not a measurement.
{"formula": "LuBiO3", "space_group": "Pnma", "property": "Bader charges", "method": {"name": "r²SCAN, with Bader's analysis of the density", "program": "our DFT code", "known_error": "In our tests on over 100 crystals, our DFT code's and VASP's mean charges of an element differed by 0.01 e in the median, and by about 0.3 e at most, in perchlorates, where our DFT code's match a calculation with all the electrons."}, "notes": ["A Bader charge is not an oxidation state: in a salt it's usually smaller, and in an alloy it also counts how the atoms share the space.", "Our own script averages the atoms' charges, and gives any maximum of the density on a bond between two like atoms of a non-metal or metalloid to those atoms.", "The values leave out spin–orbit coupling.", "The remaining notes are on the crystal's structure and ground state.", "With spin–orbit coupling a gap in r²SCAN is usually too narrow, so it needn't be nearer the real one than the gap without."], "structure": {"cell": {"a": 6.122, "b": 8.282, "c": 5.683}, "sites": [["Lu", "4a", 0, 0, 0], ["Bi", "4c", 0.0333, 0.25, 0.4878], ["O", "4c", 0.4538, 0.25, 0.639], ["O", "8d", 0.1828, 0.5635, 0.669]], "relaxed_in": "r²SCAN", "starting_structure": "a calculated one from the Open Quantum Materials Database"}, "values": {"mean_charges_e": {"Lu": 2.21, "Bi": 1.86, "O": -1.35}, "mean_basin_volumes_Å3": {"Lu": 11.8, "Bi": 18.2, "O": 14.0}}, "ground_state": {"method": "r²SCAN", "program": "our DFT code", "energy_above_hull_meV_per_atom": 36, "magnetic_order": "none"}, "notes_on_the_results": {"notes": ["The remaining notes are on the crystal's structure and ground state.", "Without spin–orbit coupling, a wide gap in r²SCAN of an oxide of Bi is typically within about 10% of the measured edge of absorption."]}, "run_times": {"this_property": ["Our DFT code, r²SCAN single point with Bader charges (20 atoms, 144 k-points): 39 s on 4 vCPUs (AMD EPYC)."]}}